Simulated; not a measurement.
{"property": "XPS core-level shifts at a defect", "host": "Hf₀.₅Zr₀.₅O₂ in hafnia's polar orthorhombic form, with Hf and Zr in alternate (001) planes", "formula": "HfZrO4", "space_group": "Pc", "defect": "C on a site of O next to W on a site of Hf", "symbol": "C_O–W_Hf(0)", "charge": 0, "series": ["Core-level shifts of C in Hf₀.₅Zr₀.₅O₂ in hafnia's polar orthorhombic form, with Hf and Zr in alternate (001) planes", "Core-level shifts of W in Hf₀.₅Zr₀.₅O₂ in hafnia's polar orthorhombic form, with Hf and Zr in alternate (001) planes", "Core-level shifts of the host's atoms around a guest on a site of O next to W on a site of Hf in Hf₀.₅Zr₀.₅O₂ in hafnia's polar orthorhombic form, with Hf and Zr in alternate (001) planes"], "method": "Every value is calculated by DFT, and not measured, in the plane-wave PAW program VASP 6.6.1. The cell has 144 sites, on a lattice from r²SCAN in our DFT code, with one mean-value k-point, a cutoff of 410 eV and the PAW files C, Hf_sv_GW, O, W_sv and Zr_sv. The start is the lowest state of this charge in an earlier search of many sites, shapes and spins, in r²SCAN and HSE06. Its relaxation is in the meta-GGA r²SCAN, as a closed shell. That state's bonds, charges and core levels are used to choose at most three atoms, within 5.5 Å of the defect. On that structure, r²SCAN, the screened hybrid HSE06 and the GGA PBEsol give each one's binding energy as the difference of two total energies (ΔSCF), without and with a whole core hole. Its electron leaves the cell, the valence electrons relax, and the atoms and the other core electrons are held. The hole has no spin, and there is no spin–orbit coupling. Such an energy holds a constant of the PAW file, so only its shift is given, from a reference in the same supercell. Our own code aligns each cell with the perfect one by its far atoms' core levels, and takes out the potential of a charged defect's images, as Kumagai and Oba's point charges (Phys. Rev. B 89, 195205) in the crystal's calculated static permittivity. Bader charges are from critic2, with the smooth valence density summed in the whole density's basins, so they can differ from all-electron ones. The warm-ups start from neutral atoms' density, which in a charged cell draws a harmless warning from VASP's mixer (BRMIX).", "definitions": "A positive shift is to a higher binding energy. It's that between two peaks of one sample, with one Fermi level, in the limit of few defects. A defect that moves the Fermi level also moves all the peaks together, which isn't counted. A charged defect's own potential is counted, with no screening by free carriers or by a nearby defect of the other sign. The initial-state part is from the Kohn–Sham core level in the ground state, and the screening part is the rest, which is negative where the electrons screen the hole better than at the reference. The final state is the one that an SCF with a closed shell reached, and there are no satellites, widths or intensities. Few atoms lie beside a dilute defect, so a shift doesn't show that its peak could be seen. A small v is a vacancy.", "lab_check": "This method missed its lab check, whose mark was a mean miss of 25%. On 36 shifts of a host's atom with one or two known bonds changed, r²SCAN's mean miss was 0.63 eV, or 56% of the measured shifts' mean size (59% in HSE06 and 52% in PBEsol). Of the 34 that were measured at 0.3 eV or more, it gave 33 the right sign and 1 almost no shift, but it gave the smaller shift of Si–H in silicon the wrong sign. All are lines of O, C, Si, Ge or As, so no metal's line was checked, and none was measured at a lone defect in a bulk crystal. They are of the same bond at a surface, at an interface or in a film, where its strain, screening and charge differ. Our shift was too large in 13 of the 14 where our defect was charged (mostly O–H), and too small in 15 of the 22 where it was neutral. On 6 shifts between two forms of a guest, mostly in heavily doped or implanted samples, r²SCAN's mean miss was 2.55 eV (89%), with every sign right. Most of that miss is from two shifts in SiO₂ between forms of opposite charge, which it made about 2.5 times too large.", "known_error": "In our tests in r²SCAN, a cell about twice as large moved 35 shifts at 16 charged defects by a mean 0.02 eV (1.5% of their mean size) and at most 0.08, and 12 shifts at 6 neutral ones by a mean 0.04 eV (6%) and at most 0.15, at a deep defect in silicon. A cutoff of 600 eV with harder PAW files for the light elements moved 20 shifts by a mean 0.01 eV (0.7%). Like atoms' core levels in the perfect cells differ by up to 0.04 eV, and mostly by under 0.01, so a shift of under 0.1 eV means little. Searching 61 defects again, with three times the random moves, found a lower state at 7 of their 183 stable charges (4%).", "notes": ["In our tests on a few gas molecules, this PAW file for Hf, with its frozen core, made Hf 4f shifts from the HfO₂ molecule's line about 0.3 eV (19%) larger than all-electron ΔSCF's in PySCF."], "lines": [{"line": "C 1s", "atom": "C1", "which": "the defect's own C", "neighbours_in_r²SCAN": "1 W at 1.78 Å, 1 Hf at 2.28 Å and 1 Zr at 2.31 Å", "Bader_charge_in_r²SCAN_e": -1.25, "against": "the line of C_O(-2) in the same crystal", "shift_eV": {"r²SCAN": 1.85, "HSE06": 2.02, "PBEsol": 1.65}, "agreement_between_methods": "The three methods agree on the sign. They span 0.37 eV, or 20% of their mean size.", "parts_in_r²SCAN_eV": {"initial_state": 1.71, "screening": 0.14}, "alignment_and_images_included_in_r²SCAN_eV": 0.26, "reference_sites_in_r²SCAN": [{"neighbours": "2 Hf at 2.09 to 2.15 Å, 2 Zr at 2.10 to 2.13 Å and 3 O at 2.63 to 2.64 Å", "Bader_charge_e": -1.77}]}, {"line": "W 4f", "atom": "W2", "which": "the defect's own W", "neighbours_in_r²SCAN": "1 C at 1.78 Å and 6 O at 2.03 to 2.44 Å", "Bader_charge_in_r²SCAN_e": 2.44, "against": "the line of W_Hf(+2) in the same crystal", "shift_eV": {"r²SCAN": -2.9, "HSE06": -3.25, "PBEsol": -2.66}, "agreement_between_methods": "The three methods agree on the sign. They span 0.59 eV, or 20% of their mean size.", "parts_in_r²SCAN_eV": {"initial_state": -2.86, "screening": -0.04}, "alignment_and_images_included_in_r²SCAN_eV": -0.27, "reference_sites_in_r²SCAN": [{"neighbours": "7 O at 1.84 to 2.19 Å", "Bader_charge_e": 3.06}]}, {"line": "Hf 4f", "atom": "Hf7", "which": "the Hf whose bonds the defect changes most, or one of several such, which is on or near a site of its own, 2.3 Å from the nearest part of the defect", "neighbours_in_r²SCAN": "6 O at 2.04 to 2.24 Å and 1 C at 2.28 Å", "Bader_charge_in_r²SCAN_e": 2.59, "against": "the line of Hf in the perfect crystal", "shift_eV": {"r²SCAN": -0.26, "HSE06": -0.24, "PBEsol": -0.24}, "agreement_between_methods": "The three methods agree on the sign. They span 0.02 eV, or 8% of their mean size.", "parts_in_r²SCAN_eV": {"initial_state": -0.09, "screening": -0.17}, "alignment_and_images_included_in_r²SCAN_eV": -0.01, "reference_sites_in_r²SCAN": [{"neighbours": "7 O at 2.04 to 2.25 Å", "Bader_charge_e": 2.66}]}], "structure_in_r²SCAN": {"shape": "One C lies on a 3-fold site of O, with 1 W at 1.78 Å, 1 Hf at 2.28 Å, 1 Zr at 2.31 Å and 8 O at 2.70 to 2.94 Å. One W lies on a 7-fold site of Hf, with 1 C at 1.78 Å and 6 O at 2.03 to 2.44 Å. Those two atoms are 1.78 Å apart. The site of O that holds C is of kind 3 of 4, which has 2 Hf at 2.04 to 2.13 Å and 1 Zr at 2.17 Å in the perfect crystal.", "largest_force_eV_per_Å": 0.03, "triplet_above_the_closed_shell_at_this_structure_and_k_point_eV": 2.27, "nearest_and_most_shifted_atoms": {"columns": "atom, x, y and z (Å from the defect's middle), Bader charge (e), and initial-state shift (eV; C 1s, Hf 4f, O 1s, W 4f and Zr 3d) from its own site in the perfect crystal, or for one of the defect's own atoms from its reference", "rows": ["C1 -0.413 0.713 -0.335 -1.25 +1.71", "W2 0.414 -0.713 0.335 +2.44 -2.86", "O3 0.926 0.108 2.115 -1.27 +0.49", "O4 -0.882 -1.724 1.570 -1.30 +0.26", "O5 1.413 -2.053 -0.895 -1.30 +0.28", "O6 2.224 0.145 -0.276 -1.28 +0.24", "Hf7 -2.217 1.924 0.354 +2.59 -0.09", "O8 -1.160 -1.855 -0.901 -1.30 +0.04", "Zr9 0.121 1.899 -2.244 +2.60 -0.20", "O10 1.757 -2.259 1.670 -1.32 -0.21", "O11 -1.137 3.255 -0.921 -1.34 +0.04", "O12 -3.100 0.236 -0.374 -1.32 +0.05", "O13 -1.727 0.964 2.232 -1.32 -0.06", "O14 -1.653 0.903 -2.954 -1.32 +0.05", "O15 1.508 2.853 -0.927 -1.34 +0.05", "O16 1.018 0.229 -2.986 -1.32 -0.04", "Zr17 0.100 1.880 2.854 +2.67 +0.16"]}, "references": {"C_O(-2)": "One C lies on a 4-fold site of O, with 2 Hf at 2.09 to 2.15 Å, 2 Zr at 2.10 to 2.13 Å and 3 O at 2.63 to 2.64 Å. The site of O that holds C is of kind 1 of 4, which has 2 Hf at 2.12 to 2.24 Å and 2 Zr at 2.15 to 2.26 Å in the perfect crystal.", "W_Hf(+2)": "One W lies on a 7-fold site of Hf, with 7 O at 1.84 to 2.19 Å."}, "primitive_cell_Å": ["0.0000 5.0511 0.0000", "-0.0077 0.0000 5.0781", "5.2654 0.0000 -0.0080"], "supercell_matrix": [[-2, 1, -1], [1, -2, -1], [-1, -2, 1]], "nearest_image_Å": 12.5}, "run_times": ["r²SCAN relaxation in VASP, with core levels and a triplet's single point, 3 runs (144 atoms): 993 to 1,241 s each on 16 vCPUs (AMD EPYC, Intel Xeon).", "r²SCAN relaxation of the perfect cell in VASP, with core levels (144 atoms): 748 s on 16 vCPUs (AMD EPYC).", "r²SCAN single point in VASP, and its Bader charges in critic2, 4 runs (144 atoms): 219 to 341 s each on 16 vCPUs (AMD EPYC).", "r²SCAN single points without a core hole and with each, in VASP, from a semilocal warm-up, 5 runs (144 atoms): 438 to 1,243 s each on 16 vCPUs (AMD EPYC, Intel Xeon).", "HSE06 single point without a core hole, in VASP, from a semilocal warm-up, 4 runs (144 atoms): 1,264 to 1,476 s each on 16 vCPUs (AMD EPYC, Intel Xeon).", "HSE06 single point with a core hole, in VASP, from a semilocal warm-up, 10 runs (144 atoms): 953 to 1,742 s each on 16 vCPUs (AMD EPYC, Intel Xeon).", "PBEsol single points without a core hole and with each, in VASP, from a semilocal warm-up, 5 runs (144 atoms): 208 to 459 s each on 16 vCPUs (AMD EPYC, Intel Xeon).", "PBEsol single point without a core hole, in VASP, from a semilocal warm-up (144 atoms): 122 s on 16 vCPUs (AMD EPYC)."]}